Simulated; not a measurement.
{"formula": "K2PdBr4Cl2", "space_group": "C2/m", "property": "electric field gradients and quadrupole couplings", "method": {"name": "r²SCAN+rVV10", "program": "dft", "known_error": "In our tests on 74 crystals, 83 quadrupole couplings of various elements lay typically 10% from the measured ones, and within 25% four times in five, though small ones can be far off."}, "notes": ["The gradients are for atoms at rest. Vzz is the tensor's principal value of largest size. A coupling is the size of eQVzz/h, for the isotope's tabulated quadrupole moment Q (Stone, IAEA, INDC(NDS)-0833, 2021)."], "caution": "The crystal's structure or ground state is in some doubt; see the notes after the results.", "values": {"sites": {"K": {"Vzz_1e21_V_per_m2": -0.56, "asymmetry": 0.02, "isotope": "39K", "quadrupole_coupling_size_MHz": 0.823, "highest_NQR_line_MHz": 0.412}, "Pd": {"Vzz_1e21_V_per_m2": null}, "Br": {"Vzz_1e21_V_per_m2": 54.7, "asymmetry": 0.03, "isotope": "79Br", "quadrupole_coupling_size_MHz": 408, "highest_NQR_line_MHz": 204}, "Cl": {"Vzz_1e21_V_per_m2": 25.9, "asymmetry": 0.01, "Vzz_axis": "towards a neighbouring Pd", "isotope": "35Cl", "quadrupole_coupling_size_MHz": 51.2, "highest_NQR_line_MHz": 25.6}}}, "structure": {"cell": {"a": 12.129, "b": 7.106, "c": 7.294, "beta": 127.44}, "sites": [["K", "4i", 0.2482, 0, 0.7703], ["Pd", "2a", 0, 0, 0], ["Br", "8j", 0.0253, 0.2451, 0.2654], ["Cl", "4i", 0.2395, 0, 0.1966]], "relaxed_in": "r²SCAN+rVV10", "starting_structure": "a calculated one, made by putting other elements into a structure from the Materials Project or the Crystallography Open Database and relaxing it with the learned potential PET-OMat"}, "ground_state": {"method": "r²SCAN+rVV10", "program": "dft", "energy_above_hull_meV_per_atom": 3, "magnetic_order": "none"}, "notes_on_the_results": {"notes": ["In 10²¹ V/m², Vzz comes out as +0.52 (asymmetry 0.37) at Pd. That isn't given as a value, since it's what is left of large parts that cancel, on which our codes have disagreed.", "By Löwdin's projections, Cl's p orbital along the axis of Vzz holds 1.53 electrons, and the two across it 1.96 each on average. These counts move charge from anions to cations, so they compare only between sites with like neighbours, and to about 0.03 electron. In our tests such counts followed large changes of a gradient, but not always those of about 10%.", "The remaining notes are on the crystal's structure and ground state.", "In our tests on compounds of Rh, Ir, Pd, Pt or Au with oxygen or a halogen, so narrow a gap in r²SCAN+rVV10 was typically 45 to 65% narrower than HSE06's, which may itself be too wide."]}, "run_times": {"this_property": ["r²SCAN+rVV10 single point with electric field gradients (9 atoms, 144 k-points): 38 s on 4 vCPUs (Intel Xeon).", "r²SCAN+rVV10 single point (9 atoms, 144 k-points): 49 s on 4 vCPUs (Intel Xeon).", "Together these used 5.8 vCPU-minutes."]}}